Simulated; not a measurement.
{"formula": "La4SbAsS2", "space_group": "P2/m", "property": "orbital make-up of the electronic states", "method": {"name": "r²SCAN+rVV10, with Löwdin's projections of the states", "program": "our DFT code", "known_error": "In our tests on 61 crystals, our DFT code and VASP agreed within 0.05 eV on a centre and 1 point on a share nine times in ten, but another choice of orbitals often changes a share by 10 to 60% of itself, and typically moves a centre by 0.1 eV, or by 0.3 for an early metal's d and 0.7 for a metal's p."}, "notes": ["Our DFT code projects the states on free atoms' orbitals, made orthogonal by Löwdin's method, and our own script averages over energy, so counts and shares are approximate.", "A shell's centre is the mean energy of the middle 80% of its filled states, over all its element's atoms, and its marks are the means around their 10% and 90% points. Its count includes its share of the bonds, so a formally empty shell has one too.", "Energies are from the Fermi level, and states are counted down to −12 eV, or −17 for La 5d, Sb 5s, Sb 5p, As 4s, As 4p and S 3p. A shell may have gaps between its marks, so its centre is a mean and needn't be a level. Weight in a distant band can pull a mark far out, and the centre too.", "Densities of states are of both spins, and are converged to about 5%, except beside narrow peaks and in dips. Those at the Fermi level are averaged over about 0.1 eV, so beside a steep edge they take in its tail.", "The rest of the states lies in shells that aren't named, such as most elements' outer s, or in no orbital, as between the atoms. Most metals' empty p shells aren't projected on, so their neighbours' counts and shares take in part of that weight.", "The d shell of La is wide enough to take in part of the neighbours' states, so its weight in the filled states and at the Fermi level can be too high.", "The f shell of La is empty in the free atom, so its count is mixed in from other states, and its weight in the filled states and at the Fermi level depends much on the projection.", "These states are calculated without spin–orbit coupling, which would split Sb 5p."], "structure": {"cell": {"a": 7.433, "b": 4.337, "c": 7.537, "beta": 109.57}, "sites": [["La", "2m", 0.2571, 0, 0.7436], ["La", "2n", 0.2645, 0.5, 0.264], ["Sb", "1a", 0, 0, 0], ["As", "1f", 0, 0.5, 0.5], ["S", "1e", 0.5, 0.5, 0], ["S", "1g", 0.5, 0, 0.5]], "relaxed_in": "r²SCAN+rVV10", "starting_structure": "a calculated one from the Alexandria database"}, "values": {"filled_shells": {"La 5d": {"electrons_per_atom": 2.0, "centre_eV": null, "lower_mark_eV": null, "upper_mark_eV": -0.4}, "La 4f": {"electrons_per_atom": 0.2, "centre_eV": -2.2, "lower_mark_eV": -4.8, "upper_mark_eV": -0.2}, "Sb 5s": {"electrons_per_atom": 1.4, "centre_eV": -9.16, "lower_mark_eV": -9.3, "upper_mark_eV": -8.7}, "Sb 5p": {"electrons_per_atom": 3.6, "centre_eV": -2.29, "lower_mark_eV": -3.2, "upper_mark_eV": -1.7}, "As 4s": {"electrons_per_atom": 1.5, "centre_eV": -10.44, "lower_mark_eV": -10.5, "upper_mark_eV": -10.4}, "As 4p": {"electrons_per_atom": 3.8, "centre_eV": -2.47, "lower_mark_eV": -3.1, "upper_mark_eV": -1.9}, "S 3p": {"electrons_per_atom": 4.6, "centre_eV": -4.44, "lower_mark_eV": -4.9, "upper_mark_eV": -3.5}}, "states_at_the_fermi_level_per_eV_per_atom": 0.4, "mean_states_per_eV_per_atom_in_ranges_from_the_fermi_level": {"−1.5 to 0 eV": 0.18, "−0.3 to 0 eV": 0.39, "0 to 0.3 eV": 0.39, "0 to 1.5 eV": 0.74}, "shares_at_the_fermi_level_percent": {"La 5d": 72, "La 4f": 13, "Sb 5p": 3, "S 3p": 3, "As 4p": 3, "the rest": 5}, "states_at_the_fermi_level_per_eV_per_atom_of_its_element": {"La 5d": 0.57, "La 4f": 0.11, "Sb 5s": 0.001, "Sb 5p": 0.11, "As 4s": 0.001, "As 4p": 0.082, "S 3p": 0.048}}, "ground_state": {"method": "r²SCAN+rVV10", "program": "our DFT code", "energy_above_hull_meV_per_atom": 34, "magnetic_order": "none"}, "notes_on_the_results": {"notes": ["Part of La 5d lies far down, among the s bands, which pull its lower mark down to −8.5 eV, and can pull its centre too, which comes out at −3.04 eV, so neither is given as a value.", "Within 1.5 eV of the Fermi level the density of states, per eV and atom and averaged over about 0.1 eV, is highest (1.49) at the upper end of that range. Within 1.5 eV of the Fermi level it is lowest (0.017) at −1.25 eV."]}, "run_times": {"this_property": ["Our DFT code, r²SCAN+rVV10 single point with density of states (8 atoms, 200 k-points, 1,500-point k-mesh for the density of states): 44 s on 16 vCPUs (AMD EPYC)."]}}